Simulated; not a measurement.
{"series": "GaN with 4 Gd on cation sites, in a cell of 48 formula units, as a film", "what_changes": "the strain", "about": "These values are gathered from the members' own records, and the series may have further members that aren't given here. A pair of members is compared in the methods that have both. The methods disagree on it if two put it in opposite orders, each by more than any stated margin, and it's otherwise too close to tell if one is within that margin. Signs are counted likewise. A percentage is null where the mean size is within the margin. Agreement between methods doesn't show that they're right.", "quantities": [{"quantity": "the wurtzite phase's gap, in eV", "methods_and_checks": ["DFT, from structures that the learned potential PET-MAD proposed. Each semilocal functional has its own relaxations, and any other method is a single point on those of r²SCAN+rVV10. A film is a bulk cell, strained from its own composition's stress-free wurtzite phase. The gap counts a defect's level. The nearest checks against measurements follow. The HSE06 gap, against AlScN, AlBN, AlYN and ZnMgO films: 12% off on 13 values (mark 10%); the changes are 39% off; 7 of 8 go the right way. This missed our marks."], "members": [{"member": "-3%", "r²SCAN+rVV10": 2.42, "r²SCAN": 2.42, "PBEsol": 1.95, "LDA": 2.17, "HSE06": 3.3}, {"member": "-2%", "r²SCAN+rVV10": 2.4, "r²SCAN": 2.4, "PBEsol": 1.93, "LDA": 2.14, "HSE06": 3.29}, {"member": "-1%", "r²SCAN+rVV10": 2.35, "r²SCAN": 2.35, "PBEsol": 1.88, "LDA": 2.09, "HSE06": 3.26}, {"member": "0%", "r²SCAN+rVV10": 2.29, "r²SCAN": 2.29, "PBEsol": 1.83, "LDA": 2.04, "HSE06": 3.18}, {"member": "1%", "r²SCAN+rVV10": 2.18, "r²SCAN": 2.17, "PBEsol": 1.74, "LDA": 1.96, "HSE06": 3.03}, {"member": "2%", "r²SCAN+rVV10": 2.03, "r²SCAN": 2.03, "PBEsol": 1.59, "LDA": 1.81, "HSE06": 2.88}, {"member": "3%", "r²SCAN+rVV10": 1.89, "r²SCAN": 1.88, "PBEsol": 1.46, "LDA": 1.67, "HSE06": 2.73}], "agreement": {"margin": 0.03, "all methods": {"on_each_member's_sign": {"agree": 7, "disagree": 0}, "on_each_pair's_order": {"agree": 19, "disagree": 0, "too_close_to_tell": 2}}, "r²SCAN against r²SCAN+rVV10": {"on_each_member's_sign": {"agree": 7, "disagree": 0}, "on_each_pair's_order": {"agree": 20, "disagree": 0, "too_close_to_tell": 1}, "mean_difference": -0.00286, "mean_absolute_difference_as_percent_of_the_mean_size": 0.1, "mean_absolute_difference_in_changes_between_members_as_percent_of_their_mean_size": 2.0}, "PBEsol against r²SCAN+rVV10": {"on_each_member's_sign": {"agree": 7, "disagree": 0}, "on_each_pair's_order": {"agree": 20, "disagree": 0, "too_close_to_tell": 1}, "mean_difference": -0.454, "mean_absolute_difference_as_percent_of_the_mean_size": 20.4, "mean_absolute_difference_in_changes_between_members_as_percent_of_their_mean_size": 8.4}, "LDA against r²SCAN+rVV10": {"on_each_member's_sign": {"agree": 7, "disagree": 0}, "on_each_pair's_order": {"agree": 20, "disagree": 0, "too_close_to_tell": 1}, "mean_difference": -0.24, "mean_absolute_difference_as_percent_of_the_mean_size": 10.8, "mean_absolute_difference_in_changes_between_members_as_percent_of_their_mean_size": 9.2}, "HSE06 against r²SCAN+rVV10": {"on_each_member's_sign": {"agree": 7, "disagree": 0}, "on_each_pair's_order": {"agree": 19, "disagree": 0, "too_close_to_tell": 2}, "mean_difference": 0.873, "mean_absolute_difference_as_percent_of_the_mean_size": 39.3, "mean_absolute_difference_in_changes_between_members_as_percent_of_their_mean_size": 13.2}}}, {"quantity": "the barrier to uniform reversal by the layered hexagonal structure, in meV per formula unit", "methods_and_checks": ["DFT, from structures that the learned potential PET-MAD proposed. Each semilocal functional has its own relaxations, and any other method is a single point on those of r²SCAN+rVV10. A film is a bulk cell, strained from its own composition's stress-free wurtzite phase. A barrier is its top over the starting state, so it leaves out the larger climb from any lower structure on the way. Barriers have no measured values. The nearest checks against measurements follow, for r²SCAN+rVV10. The steepest slope of a uniform reversal's energy against its polarisation, in stress-free cells, against alloy films' coercive fields: 4.0 times as large on 9 values (mark 50%). This missed our marks. In clamped AlScN it's 6 times. Films switch by nuclei and moving walls. That slope's relative changes, against those of coercive fields: the changes are 39% off; 12 of 14 go the right way. This met our marks."], "members": [{"member": "-3%", "r²SCAN+rVV10": 599.7, "r²SCAN": 570.1, "PBEsol": 565.2, "LDA": 602.1, "HSE06": 569.5}, {"member": "-2%", "r²SCAN+rVV10": 594.7, "r²SCAN": 571.2, "PBEsol": 560.4, "LDA": 593.8, "HSE06": 576.9}, {"member": "-1%", "r²SCAN+rVV10": 558.7, "r²SCAN": 542.6, "PBEsol": 528.5, "LDA": 558.2, "HSE06": 551.2}, {"member": "0%", "r²SCAN+rVV10": 513.4, "r²SCAN": 503.8, "PBEsol": 485.8, "LDA": 511.3, "HSE06": 511.5}, {"member": "1%", "r²SCAN+rVV10": 467.6, "r²SCAN": 463.3, "PBEsol": 442.0, "LDA": 463.6, "HSE06": 470.0}, {"member": "2%", "r²SCAN+rVV10": 423.2, "r²SCAN": 423.2, "PBEsol": 399.3, "LDA": 417.5, "HSE06": 429.4}, {"member": "3%", "r²SCAN+rVV10": 380.5, "r²SCAN": 383.8, "PBEsol": 358.2, "LDA": 373.4, "HSE06": 389.9}], "agreement": {"margin": 2.0, "all methods": {"on_each_member's_sign": {"agree": 7, "disagree": 0}, "on_each_pair's_order": {"agree": 20, "disagree": 1}}, "r²SCAN against r²SCAN+rVV10": {"on_each_member's_sign": {"agree": 7, "disagree": 0}, "on_each_pair's_order": {"agree": 20, "disagree": 0, "too_close_to_tell": 1}, "mean_difference": -11.4, "mean_absolute_difference_as_percent_of_the_mean_size": 2.4, "mean_absolute_difference_in_changes_between_members_as_percent_of_their_mean_size": 14.4}, "PBEsol against r²SCAN+rVV10": {"on_each_member's_sign": {"agree": 7, "disagree": 0}, "on_each_pair's_order": {"agree": 21, "disagree": 0}, "mean_difference": -28.3, "mean_absolute_difference_as_percent_of_the_mean_size": 5.6, "mean_absolute_difference_in_changes_between_members_as_percent_of_their_mean_size": 5.7}, "LDA against r²SCAN+rVV10": {"on_each_member's_sign": {"agree": 7, "disagree": 0}, "on_each_pair's_order": {"agree": 21, "disagree": 0}, "mean_difference": -2.56, "mean_absolute_difference_as_percent_of_the_mean_size": 0.6, "mean_absolute_difference_in_changes_between_members_as_percent_of_their_mean_size": 3.8}, "HSE06 against r²SCAN+rVV10": {"on_each_member's_sign": {"agree": 7, "disagree": 0}, "on_each_pair's_order": {"agree": 20, "disagree": 1}, "mean_difference": -5.63, "mean_absolute_difference_as_percent_of_the_mean_size": 2.1, "mean_absolute_difference_in_changes_between_members_as_percent_of_their_mean_size": 16.2}}}, {"quantity": "the barrier on the lowest free path found, in meV per formula unit", "methods_and_checks": ["DFT, from structures that the learned potential PET-MAD proposed. Each semilocal functional has its own relaxations, and any other method is a single point on those of r²SCAN+rVV10. A film is a bulk cell, strained from its own composition's stress-free wurtzite phase. A barrier is its top over the starting state, so it leaves out the larger climb from any lower structure on the way. On a free path the rows of atoms needn't reverse in step, so its barrier depends on the cell's size. The main method is r²SCAN+rVV10. The other methods have only the saddle that is highest in the main one. Barriers have no measured values. The nearest checks against measurements follow, for r²SCAN+rVV10. The steepest slope of a uniform reversal's energy against its polarisation, in stress-free cells, against alloy films' coercive fields: 4.0 times as large on 9 values (mark 50%). This missed our marks. In clamped AlScN it's 6 times. Films switch by nuclei and moving walls. That slope's relative changes, against those of coercive fields: the changes are 39% off; 12 of 14 go the right way. This met our marks."], "members": [{"member": "-3%", "r²SCAN+rVV10": 107.8, "r²SCAN": 101.0, "PBEsol": 101.3, "LDA": 108.8, "HSE06": 97.8}, {"member": "-2%", "r²SCAN+rVV10": 106.3, "r²SCAN": 98.9, "PBEsol": 99.8, "LDA": 107.8, "HSE06": 95.0}, {"member": "-1%", "r²SCAN+rVV10": 102.4, "r²SCAN": 96.0, "PBEsol": 96.4, "LDA": 103.3, "HSE06": 93.1}, {"member": "0%", "r²SCAN+rVV10": 100.1, "r²SCAN": 94.2, "PBEsol": 94.1, "LDA": 100.8, "HSE06": 91.6}, {"member": "1%", "r²SCAN+rVV10": 95.2, "r²SCAN": 89.8, "PBEsol": 89.6, "LDA": 95.8, "HSE06": 87.8}, {"member": "2%", "r²SCAN+rVV10": 91.0, "r²SCAN": 86.3, "PBEsol": 85.6, "LDA": 91.3, "HSE06": 84.7}, {"member": "3%", "r²SCAN+rVV10": 86.5, "r²SCAN": 82.2, "PBEsol": 81.2, "LDA": 86.4, "HSE06": 80.8}], "agreement": {"margin": 2.0, "all methods": {"on_each_member's_sign": {"agree": 7, "disagree": 0}, "on_each_pair's_order": {"agree": 18, "disagree": 0, "too_close_to_tell": 3}}, "r²SCAN against r²SCAN+rVV10": {"on_each_member's_sign": {"agree": 7, "disagree": 0}, "on_each_pair's_order": {"agree": 19, "disagree": 0, "too_close_to_tell": 2}, "mean_difference": -5.84, "mean_absolute_difference_as_percent_of_the_mean_size": 5.9, "mean_absolute_difference_in_changes_between_members_as_percent_of_their_mean_size": 14.3}, "PBEsol against r²SCAN+rVV10": {"on_each_member's_sign": {"agree": 7, "disagree": 0}, "on_each_pair's_order": {"agree": 20, "disagree": 0, "too_close_to_tell": 1}, "mean_difference": -5.9, "mean_absolute_difference_as_percent_of_the_mean_size": 6.0, "mean_absolute_difference_in_changes_between_members_as_percent_of_their_mean_size": 6.1}, "LDA against r²SCAN+rVV10": {"on_each_member's_sign": {"agree": 7, "disagree": 0}, "on_each_pair's_order": {"agree": 20, "disagree": 0, "too_close_to_tell": 1}, "mean_difference": 0.7, "mean_absolute_difference_as_percent_of_the_mean_size": 0.7, "mean_absolute_difference_in_changes_between_members_as_percent_of_their_mean_size": 6.4}, "HSE06 against r²SCAN+rVV10": {"on_each_member's_sign": {"agree": 7, "disagree": 0}, "on_each_pair's_order": {"agree": 18, "disagree": 0, "too_close_to_tell": 3}, "mean_difference": -8.36, "mean_absolute_difference_as_percent_of_the_mean_size": 8.5, "mean_absolute_difference_in_changes_between_members_as_percent_of_their_mean_size": 25.7}}}, {"quantity": "the polarisation that reverses by the layered hexagonal structure, in μC/cm²", "methods_and_checks": ["DFT, from structures that the learned potential PET-MAD proposed. Each semilocal functional has its own relaxations, and any other method is a single point on those of r²SCAN+rVV10. A film is a bulk cell, strained from its own composition's stress-free wurtzite phase. The nearest checks against measurements follow, for r²SCAN+rVV10. The polarisation, against the remanent one of AlScN, AlBN, AlYN, AlGdN, GaScN and ZnMgO films: 7% off on 15 values (mark 10%); the changes are 37% off; 6 of 6 go the right way. This met our marks."], "members": [{"member": "-3%", "r²SCAN+rVV10": 140.6, "r²SCAN": 139.7, "PBEsol": 140.2, "LDA": 143.3}, {"member": "-2%", "r²SCAN+rVV10": 136.0, "r²SCAN": 135.2, "PBEsol": 135.7, "LDA": 138.6}, {"member": "-1%", "r²SCAN+rVV10": 131.5, "r²SCAN": 130.8, "PBEsol": 131.2, "LDA": 134.0}, {"member": "0%", "r²SCAN+rVV10": 127.2, "r²SCAN": 126.6, "PBEsol": 126.9, "LDA": 129.5}, {"member": "1%", "r²SCAN+rVV10": 123.1, "r²SCAN": 122.6, "PBEsol": 122.8, "LDA": 125.2}, {"member": "2%", "r²SCAN+rVV10": 119.2, "r²SCAN": 118.9, "PBEsol": 118.9, "LDA": 121.1}, {"member": "3%", "r²SCAN+rVV10": 115.5, "r²SCAN": 115.3, "PBEsol": 115.2, "LDA": 117.3}], "agreement": {"margin": 0.3, "all methods": {"on_each_member's_sign": {"agree": 7, "disagree": 0}, "on_each_pair's_order": {"agree": 21, "disagree": 0}}, "r²SCAN against r²SCAN+rVV10": {"on_each_member's_sign": {"agree": 7, "disagree": 0}, "on_each_pair's_order": {"agree": 21, "disagree": 0}, "mean_difference": -0.571, "mean_absolute_difference_as_percent_of_the_mean_size": 0.4, "mean_absolute_difference_in_changes_between_members_as_percent_of_their_mean_size": 2.8}, "PBEsol against r²SCAN+rVV10": {"on_each_member's_sign": {"agree": 7, "disagree": 0}, "on_each_pair's_order": {"agree": 21, "disagree": 0}, "mean_difference": -0.314, "mean_absolute_difference_as_percent_of_the_mean_size": 0.2, "mean_absolute_difference_in_changes_between_members_as_percent_of_their_mean_size": 0.3}, "LDA against r²SCAN+rVV10": {"on_each_member's_sign": {"agree": 7, "disagree": 0}, "on_each_pair's_order": {"agree": 21, "disagree": 0}, "mean_difference": 2.27, "mean_absolute_difference_as_percent_of_the_mean_size": 1.8, "mean_absolute_difference_in_changes_between_members_as_percent_of_their_mean_size": 3.8}}}]}